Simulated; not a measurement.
{"step": "cyclo[C(CC)CCC(CH2)CHCH]* → cyclo[C(CC)CCC(CH)CHCH]* + H*", "face": "Ru(10-15)", "about": "Part of a network of reactions for the thermal atomic layer deposition of Ru on itself. The slab was cut from the crystal at rev-vdW-DF2's lattice (a = 2.711, c = 4.276 Å), and is 7.2 Å thick, with its lowest 50% of atoms held. It has narrow (0001) terraces, between steps of both close-packed sorts. In rev-vdW-DF2's tests of this slab with Cl, CO and an adatom, a finer k-mesh than the energies' moved an energy of adsorption by up to 0.01 eV (0.6%), a wider cell (where the site was the same) by 0.01 eV (0.6%), and more held layers by 0.13 eV (7.0%), where the percentages are of those energies' mean size.", "method": "Plane-wave PAW DFT in our DFT code. rev-vdW-DF2 made the structures and vibrations, from starts that learned potentials proposed, and r²SCAN+rVV10, optB88-vdW and RPBE are single points on those structures. optB88-vdW is close kin to rev-vdW-DF2, so their agreement shows little, and RPBE has no dispersion, so it binds large fragments too weakly. A star marks what is adsorbed. Each fragment is alone in its cell on a clean face, where a film that grows is crowded and rough. Energies are electronic, with no zero-point energy unless they say so. The slab is Ru80, with its lowest 40 atoms held, in a cell of 1.35 nm² by 22.5 Å, with a dipole correction. Its k-mesh is 2×2 shifted for structures and 3×3 for energies, which are extrapolated from a Gaussian smearing of 0.2 eV. Each energy had a search for lower electronic states. rev-vdW-DF2's also tested for a magnet, and the other methods have spin only where it found one. Wavenumbers are with the slab held still, so by the reduced mass the stretch of a bond to one of its atoms is too low, by up to about half where that atom is much the lighter. Reactants and products are each at their lowest found, and apart, from runs that aren't among those timed here. Atoms count as bonded within 1.22 times the sum of their covalent radii plus 0.1 Å, and hollows of different stacking aren't told apart.", "search": "The learned potential PET-MAD began 18 scans and 40 guesses with the bonds half made, and refined the lowest, which it also tried at 24 other places. Another learned potential climbed from 32 copies of the lowest tops. DFT tried 2 of the lowest paths, and a lower one may exist. Moves between sites and conformers are taken to be faster than the step. One calculator jumped between all these structures, which is the likely cause of any warning on its trajectory's energy.", "known_errors": ["Against 15 barriers of small molecules on Ru, Rh, Ir and NiAl, derived from measurements (three are those of functionals that match molecular beams, one of them RPBE), the mean absolute error was 0.41 eV (46% of the mean size) in rev-vdW-DF2, 0.50 (55%) in r²SCAN+rVV10, 0.35 (39%) in optB88-vdW and 0.16 (18%) in RPBE. On average rev-vdW-DF2 put the 7 from the gas 0.56 eV (77%) too low, the 5 splittings on the surface 0.29 eV (31%) too low and the 3 recombinations 0.28 eV (22%) too high. In rev-vdW-DF2, 29 differences between them of over 0.2 eV (0.87 on average) were 58% off, and 86% had the right sign. So rev-vdW-DF2 missed our pass mark (0.2 eV and 25%, with differences under 50% off and 85% right in sign). RPBE met it. Trends between faces are barely tested. No measured case had a halogen, a precursor or a large ligand, or was on Mo or a silicide.", "A random 162 steps were searched again on PET-MAD alone, about three times as hard and from another seed. In rev-vdW-DF2 its top was over 0.1 eV lower (about 14% of a typical barrier) in 24, and that much higher in 11. Only 10 of the lower ones were converged saddles that lead to the products, and those were at most 0.5 eV lower.", "As a test of the program alone, VASP made r²SCAN+rVV10 single points on the same structures for 1099 steps of smaller fragments without spin. Its barriers differed from our DFT code's by a mean 0.004 eV (0.6% of their mean size), and by at most 0.03."], "outcome": "The top is a saddle that was converged on DFT's forces, with a negative curvature along its mode. DFT relaxations from its two sides gave the structures before and after it. Those could stop at 0.05 eV/Å, so either may be a shelf and no true minimum.", "top_above_the_reactants_eV": {"rev-vdW-DF2": 0.81, "r²SCAN+rVV10": 0.8, "optB88-vdW": 0.94, "RPBE": 1.0, "range": "0.20 eV, 23% of their mean size (0.14 eV without RPBE)"}, "reaction_energy_eV": {"rev-vdW-DF2": 0.27, "r²SCAN+rVV10": 0.22, "optB88-vdW": 0.34, "RPBE": 0.41, "range": "0.19 eV, 61% of their mean size (0.12 eV without RPBE)", "signs": "agree"}, "rates": {"about": "By transition-state theory, at kT/h over the highest in free energy of the top and the two sides, with no tunnelling, diffusion or count of equivalent paths. Where two fragments meet, a constant is per site, and is to be multiplied by both coverages. The adsorbate's atoms vibrate harmonically on a rigid slab, with imaginary modes and those under 50 cm⁻¹ raised to that, which understates the entropy of what is loosely bound.", "°C": [200, 300, 400], "forward": {"rev-vdW-DF2_zero_point_change_to_the_top_eV": -0.17, "rev-vdW-DF2_prefactor_over_the_top_at_300_°C_per_s": "6.9e+12", "log10_rate_constant_per_s": {"rev-vdW-DF2": [6.0, 7.2, 8.1], "r²SCAN+rVV10": [6.0, 7.3, 8.1], "optB88-vdW": [4.6, 6.1, 7.1], "RPBE": [3.9, 5.6, 6.7], "range": [2.1, 1.7, 1.4], "range_without_RPBE": [1.4, 1.2, 1.0]}}, "backward": {"rev-vdW-DF2_zero_point_change_to_the_top_eV": -0.02, "rev-vdW-DF2_prefactor_over_the_top_at_300_°C_per_s": "6.7e+12", "log10_rate_constant_per_s": {"rev-vdW-DF2": [7.2, 8.2, 8.9], "r²SCAN+rVV10": [6.8, 7.9, 8.7], "optB88-vdW": [6.6, 7.7, 8.5], "RPBE": [6.8, 7.9, 8.6], "range": [0.6, 0.5, 0.4], "range_without_RPBE": [0.6, 0.5, 0.4]}}}, "in_rev-vdW-DF2": {"apart": {"cyclo[C(CC)CCC(CH2)CHCH]*": "C to 3 Ru; C to 2 Ru (×3); C to 1 Ru (×5)", "cyclo[C(CC)CCC(CH)CHCH]*": "C to 3 Ru; C to 2 Ru (×4); C to 1 Ru (×2)", "H*": "H to 2 Ru"}, "along_the_path": {"before": {"eV_against_the_top_on_the_structures_mesh": -0.79, "parting_C7–H9_Å": 1.09, "bonded": "C to 3 Ru; C to 2 Ru (×3); C to 1 Ru (×5)"}, "top": {"eV_against_the_top_on_the_structures_mesh": 0.0, "parting_C7–H9_Å": 1.57, "bonded": "C to 3 Ru; C to 2 Ru (×4); C to 1 Ru (×4); H to 1 Ru"}, "after": {"eV_against_the_top_on_the_structures_mesh": -0.15, "parting_C7–H9_Å": 2.09, "bonded": "C to 3 Ru; C to 2 Ru (×4); C to 1 Ru (×4); H to 3 Ru"}}, "at_the_top": {"bonds_to_the_slab_Å": {"C1–Ru(s)": [2.02, 2.04, 2.13], "C2–Ru(s)": [2.05, 2.29], "C3–Ru(s)": [2.53], "C4–Ru(s)": [2.02, 2.3], "C5–Ru(s)": [2.1, 2.14], "C6–Ru(s)": [2.52], "C7–Ru(s)": [2.06, 2.28], "H9–Ru(s)": [1.78], "C10–Ru(s)": [2.21], "C12–Ru(s)": [2.46]}, "own_bonds_Å": {"C1–C2": 1.41, "C2–C3": 1.46, "C3–C4": 1.46, "C4–C5": 1.42, "C5–C6": 1.45, "C6–C7": 1.48, "C6–C10": 1.44, "C3–C12": 1.44, "C10–C12": 1.44}, "bader_charge_e": -1.79, "bader_charges_e": {"C1": -0.47, "C2": -0.3, "C3": -0.01, "C4": -0.28, "C5": -0.27, "C6": -0.04, "C7": -0.31, "C10": -0.12, "C12": -0.12}, "work_function_eV": {"clean": 4.87, "with_it": 4.52}, "d_band_centre_of_the_bonded_atoms_when_clean_eV": -1.47, "largest_move_of_a_slab_atom_Å": 0.15, "wavenumbers_cm-1": "863i 156 224 258 275 305 356 413 441 450 459 469 499 519 552 599 628 645 681 738 761 805 816 829 978 1024 1052 1063 1160 1202 1232 1278 1291 1373 1376 1389 2976 3061 3073", "structure_Å": "C1 0.00 0.00 0.02; C2 0.97 -0.80 0.65; C3 0.92 -2.19 1.09; C4 -0.03 -3.12 0.49; C5 0.16 -4.52 0.53; C6 1.35 -5.09 1.11; C7 1.64 -6.51 0.82; H8 1.51 -7.26 1.61; H9 0.27 -6.92 0.18; C10 2.20 -4.21 1.88; H11 2.93 -4.63 2.58; C12 2.01 -2.78 1.83; H13 2.62 -2.15 2.48; Ru(s) 0.25 1.37 -1.47; Ru(s) 0.53 -1.36 -1.53; Ru(s) -1.90 -0.22 -0.64; Ru(s) 2.86 -1.07 -0.10; Ru(s) 0.80 -4.03 -1.46; Ru(s) -1.65 -2.92 -0.71; Ru(s) -1.26 -5.58 -0.62; Ru(s) 3.19 -3.83 -0.06; Ru(s) 1.12 -6.78 -1.38; Ru(s) 3.45 -6.50 -0.16"}}, "run_times": ["a search for a fragment's poses with the learned potential PET-MAD (93 atoms): 759 s on 16 vCPUs (AMD EPYC).", "a search for a step's saddles with the learned potential PET-MAD (93 atoms): 676 s on 16 vCPUs (AMD EPYC).", "rev-vdW-DF2 search for a saddle and its ends in our DFT code, with the learned potential PET-MAD choosing the steps (93 atoms): 1,061 s on 16 vCPUs (Intel Xeon).", "rev-vdW-DF2 relaxation of a slab in our DFT code (80 atoms): 45 s on 16 vCPUs (AMD EPYC).", "rev-vdW-DF2 single point on a slab in our DFT code, with a search for lower electronic states, 3 runs (80 to 93 atoms): 29 to 1,074 s each on 16 vCPUs (AMD EPYC, Intel Xeon).", "r²SCAN+rVV10 single point on a slab in our DFT code, with a search for lower electronic states, 2 runs (80 to 93 atoms): 156 to 547 s each on 16 vCPUs (AMD EPYC, Intel Xeon).", "optB88-vdW single point on a slab in our DFT code, with a search for lower electronic states, 2 runs (80 to 93 atoms): 54 to 132 s each on 16 vCPUs (AMD EPYC, Intel Xeon).", "RPBE single point on a slab in our DFT code, with a search for lower electronic states, 2 runs (80 to 93 atoms): 37 to 49 s each on 16 vCPUs (AMD EPYC).", "searches for saddles and their ends with a learned potential, and not DFT (93 atoms): 21 s on one shared H100.", "rev-vdW-DF2 force constants of an adsorbate by finite differences in our DFT code, 3 runs (93 atoms): 561 to 771 s each on 16 vCPUs (AMD EPYC, Intel Xeon)."]}